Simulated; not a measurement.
{"title": "Diffusion of La through RuTi, by Ru vacancies", "series": ["Guests in RuTi, on the Ru site", "La in intermetallic compounds, on a host atom's site"], "method": "Plane-wave PAW DFT in our DFT code, in a neutral periodic cell of the ideal crystal, of fixed size, at 0 K, with no zero-point energy or spin–orbit coupling. The learned potentials PET-MAD-S 1.6 and PET-OMat-S 1.0 proposed starting structures, and give none of the values. r²SCAN relaxed them with quicker settings: a 2×2×2 k-mesh, a smearing of 0.2 eV, coarser grids, larger cores for a host's late metals, and plane waves that fade out around 390 eV. r²SCAN's energies are single points at those structures, on a 5×5×5 mesh (interpolated from a coarser one) with that cutoff at 450 eV and a search for lower electronic and magnetic states, and are extrapolated from a smearing of 0.1 eV to none. PBEsol, RPBE and optB86b-vdW gave single points on the coarse mesh, with spin only where r²SCAN has moments and with those structures stretched to each one's own lattice, and take r²SCAN's correction for the mesh.", "search": "As the barrier was high, each potential led a search of its own. In the one that is kept, the potential found 13 forms and tried 143 paths between them. Over both, r²SCAN made 22 relaxations, screened the saddles that could matter by single points, and made 14 climbing-image elastic bands, from bent starts. No saddle's vibrations were calculated. The search allows one vacancy, within 5.6 Å of the guest, and at most one host atom on a wrong site, so it leaves out clusters of vacancies. This is diffusion through the perfect lattice, while in a real film grain boundaries are often much faster.", "definitions": "The migration barrier is the highest saddle of the lowest path found on which the guest can travel without end, over the defect's lowest form. The pair has to travel as a whole, so the vacancy must also get round the guest, or leave it and come back. A binding energy is positive where the two attract. The activation energies are the highest saddle over the lone guest on its site, with and without the cost of making the vacancy, and hold at low temperature while few guests are paired. But where a vacancy costs less than the binding energy, most guests on these sites are paired in equilibrium, so the one with equilibrium vacancies counts from the pair, and equals the migration barrier. Clusters aren't allowed for. A guest that prefers another sort of site has to pay that difference too. A removed host atom goes to a reservoir at either of two limits. Each is where the host meets that pure element (hexagonal close-packed Ru; hexagonal close-packed Ti) or, if that comes first, where the other element's vacancies cost nothing. Each method has its own limits, which are named as in r²SCAN. These are outer bounds, which ignore antisites, the host's other compounds and any that the guest would form. A relaxation volume is by how much the defect would swell a free crystal, and directions are on the conventional cell's three axes.", "known_errors": "Against measurements, the main method's activation energies with equilibrium vacancies, taken at a pure element's chemical potential or midway between the two and not at these records' narrower limits, were 51% off on average (2.25 eV, and at worst 101% too high, for Mo in MoSi₂) for 10 cases in TiC, ZrC, NbC, NiAl, MoSi₂, TiSi₂, CoSi₂ and TiN, and 9 were too high. That misses our mark for the values. The other functionals erred alike. The cell's size and the search's limits explain a part. The rest, which wasn't tested, is probably that real samples are off stoichiometry, and diffuse by clusters of defects or along boundaries. So diffusion in a real film may be many decades faster. The barrier wasn't checked apart from the other terms. In tests, a final mesh 1.6 times as dense moved 9 barriers by 0.01 eV on average (0.4% of their size, and 0.03 eV at most), and 21 vacancies' formation energies by 0.03 eV on average (1.4% of their size, and 0.13 eV at most). Cells of twice the size moved 14 barriers by 0.09 eV on average (3.0% of their size, and 0.39 eV at most), and 12 vacancies' formation energies by 0.07 eV on average (2.3% of their size, and 0.29 eV at most). VASP in our DFT code's place moved 7 barriers by 0.01 eV on average (0.3% of their size, and 0.02 eV at most), and 4 vacancies' formation energies by 0.01 eV on average (0.3% of their size, and 0.02 eV at most). The search can miss a lower path or form. Of 53 routes that a test searched again, twice as hard and with other potentials, 4 ended with a saddle or a resting form over 0.1 eV lower, and 2 with one that much higher, by up to 23% of the barrier. Binding energies are less sure in proportion. The denser mesh moved 7 of them by 0.03 eV on average (9% of their size, and 0.06 eV at most), and the larger cells moved 10 by 0.04 eV (10%, and 0.14 eV at most).", "doubts": ["Some of these results are doubtful; see the notes after them."], "host": {"name": "RuTi", "structure": "CsCl type", "space_group": "Pm-3m (221)", "r²SCAN lattice constants, Å": [3.066, 3.066, 3.066], "r²SCAN bulk modulus, GPa": 229, "supercell": "108 sites, at least 13.01 Å from their images", "formation energy, eV per atom": {"r²SCAN": -0.85, "PBEsol": -0.75, "RPBE": -0.74, "optB86b-vdW": -0.76}, "r²SCAN mean Bader charges, e": {"Ru": -1.45, "Ti": 1.45}, "r²SCAN chemical potentials, in eV from the pure elements'": {"Ru-rich": {"Ru": 0.0, "Ti": -1.7}, "Ti-rich": {"Ru": -1.7, "Ti": 0.0}}}, "values": {"migration barrier, eV": {"PBEsol": 3.87, "RPBE": 3.58, "optB86b-vdW": 3.73}, "vacancy's formation energy, eV": {"against pure Ru": {"r²SCAN": 2.89, "PBEsol": 2.72, "RPBE": 2.51, "optB86b-vdW": 2.67}, "Ru-rich": {"r²SCAN": 2.89, "PBEsol": 2.72, "RPBE": 2.51, "optB86b-vdW": 2.67}, "Ti-rich": {"r²SCAN": 1.19, "PBEsol": 1.21, "RPBE": 1.03, "optB86b-vdW": 1.14}}, "activation energy with equilibrium vacancies, eV": {"Ru-rich": {"PBEsol": 5.33, "RPBE": 4.75, "optB86b-vdW": 5.1}, "Ti-rich": {"PBEsol": 3.87, "RPBE": 3.58, "optB86b-vdW": 3.73}}, "binding energy of the lowest pair, eV": {"PBEsol": 1.26, "RPBE": 1.34, "optB86b-vdW": 1.3}, "activation energy at a fixed concentration of vacancies, eV": {"PBEsol": 2.61, "RPBE": 2.24, "optB86b-vdW": 2.43}, "r²SCAN binding energy of a pair 5.31 Å apart, partly with the quicker settings, eV": 0.37, "the path's highest hop that moves the guest": {"in which": "the guest moves 2.8 Å, an atom of Ti moves 2.72 Å and an atom of Ti moves 2.41 Å", "its top over the lowest pair, eV": {"PBEsol": 3.93, "RPBE": 3.64, "optB86b-vdW": 3.77}}, "directions": "That barrier is for travel in all three dimensions."}, "rates": {"about": "Each is log₁₀ of a rate in s⁻¹, as ν exp(−E/kT) with that functional's energy. ν is 3.3 THz, the frequency in a sine-shaped well of the limiting hop's r²SCAN height, length and mass. That leaves out the entropy and the number of equivalent hops, which can add two or more decades, and an error of 0.1 eV is 0.75 decades at 400 °C.", "one pair's passages over the highest saddle": {"100 °C": {"r²SCAN": -39.9, "PBEsol": -39.8, "RPBE": -35.9, "optB86b-vdW": -37.8}, "400 °C": {"r²SCAN": -16.6, "PBEsol": -16.5, "RPBE": -14.3, "optB86b-vdW": -15.4}, "800 °C": {"r²SCAN": -5.7, "PBEsol": -5.7, "RPBE": -4.3, "optB86b-vdW": -5.0}}}, "the lowest form, in r²SCAN": {"form": "The guest is on a site of Ti, 0.34 Å from its centre. Empty or shared site: Ru (2.3 Å from the guest). An atom of Ti (2.7 Å from the guest) stands on a site of Ru.", "guest's nearest atoms' distances, Å": {"Ti": [2.67, 3.0, 3.03, 3.04, 3.32, 3.32, 3.35], "Ru": [2.69, 2.69, 2.73, 2.88, 2.88, 3.04]}, "guest's Bader charge, e": 0.76, "guest's Bader volume, Å³": 19.0, "guest's moment, μB": 0.08, "relaxation volume, Å³": 11.8, "atoms around the guest (x y z from it, Å)": "Ti -1.27 -1.66 1.66; Ru -1.36 -1.80 -1.46; Ru -1.36 1.46 1.80; Ru 1.86 1.42 -1.41; Ru 1.82 -1.73 -1.41; Ru 1.82 1.42 1.73; Ti -2.99 -0.14 0.15; Ti 0.25 -0.17 -3.02; Ti 0.25 3.02 0.18; Ru 1.81 -1.73 1.73; Ti 0.28 -0.14 3.30; Ti 0.29 -3.30 0.14; Ti 3.34 -0.17 0.18"}, "the highest saddle, in r²SCAN": {"on a hop in which": "the guest moves 2.8 Å, an atom of Ti moves 2.72 Å and an atom of Ti moves 2.41 Å", "guest's nearest atoms' distances, Å": {"Ti": [2.46], "Ru": [2.5, 2.51, 2.53]}, "guest's Bader charge, e": 0.86, "guest's Bader volume, Å³": 19.5, "guest's moment, μB": 0.13, "relaxation volume, Å³": 16.4, "atoms around the guest (x y z from it, Å)": "Ti 0.27 -1.72 -1.74; Ru 0.25 -1.85 1.65; Ru 0.25 1.67 -1.85; Ru 0.21 1.80 1.77; Ti -2.60 1.34 1.32; Ti -1.24 -0.10 3.14; Ti -1.25 3.16 -0.12; Ti -1.34 -3.15 -0.02; Ti -1.34 -0.01 -3.16; Ti 1.79 -0.04 2.99"}, "path": {"about": "Energies here are r²SCAN's with the quicker settings, over form A, which is the lowest with the final ones. These hops can be repeated without end, and each round advances the guest by 2.17 Å along [1 0 -1] on average.", "forms": {"A": {"energy, eV": 0.0, "form": "The guest is on a site of Ti, 0.34 Å from its centre. Empty or shared site: Ru (2.3 Å from the guest). An atom of Ti (2.7 Å from the guest) stands on a site of Ru."}, "B": {"energy, eV": 0.77, "form": "The guest is on a site of Ti, 0.1 Å from its centre. Empty or shared site: Ru (5.1 Å from the guest). An atom of Ti (2.5 Å from the guest) stands on a site of Ru."}, "C": {"energy, eV": 0.23, "form": "The guest is on a site of Ti, 0.35 Å from its centre. Empty or shared site: Ru (2.3 Å from the guest). An atom of Ti (3.0 Å from the guest) stands on a site of Ru."}, "D": {"energy, eV": 1.12, "form": "The guest is on a site of Ru, 0.45 Å from its centre. Empty site: Ru (4.0 Å from the guest)."}}, "hops": [{"from": "A", "to": "B", "in which": "an atom of Ru moves 3.02 Å", "top, eV": null, "note": "Its top wasn't converged in DFT, but was judged to lie below the highest."}, {"from": "B", "to": "C", "in which": "the guest moves 2.8 Å, an atom of Ti moves 2.72 Å and an atom of Ti moves 2.41 Å", "top, eV": 4.0}, {"from": "C", "to": "B", "in which": "the guest moves 2.8 Å, an atom of Ti moves 2.72 Å and an atom of Ti moves 2.41 Å", "top, eV": 4.0}, {"from": "B", "to": "A", "in which": "an atom of Ru moves 3.02 Å", "top, eV": null, "note": "Its top wasn't converged in DFT, but was judged to lie below the highest."}, {"from": "A", "to": "A", "in which": "an atom of Ti moves 2.73 Å and an atom of Ti moves 2.73 Å", "top, eV": null, "note": "Its top wasn't converged in DFT, but was judged to lie below the highest."}, {"from": "A", "to": "D", "in which": "an atom of Ti moves 2.5 Å and the guest moves 2.23 Å", "top, eV": null, "note": "Its top wasn't converged in DFT, but was judged to lie below the highest."}, {"from": "D", "to": "A", "in which": "an atom of Ti moves 2.5 Å and the guest moves 2.23 Å", "top, eV": null, "note": "Its top wasn't converged in DFT, but was judged to lie below the highest."}]}, "notes_on_the_results": {"doubts": ["The final run for the lowest pair fell 0.14 eV into another electronic or magnetic state, and the atoms weren't relaxed again.", "The final run for the highest saddle fell 0.27 eV into another electronic or magnetic state, and the atoms weren't relaxed again.", "In r²SCAN the guest and a vacancy on the Ru sites still attract by 0.37 eV when 5.31 Å apart. If that comes from the cell's size, that site's solution, binding and activation energies are off by up to as much.", "The final run for another saddle fell 0.23 eV into another electronic or magnetic state, and the atoms weren't relaxed again.", "The host's atoms are arranged otherwise in the lowest pair than round the lone vacancy. The other methods take r²SCAN's choice for each, which may itself make their binding energies differ."]}, "run_times": ["r²SCAN relaxation of the perfect supercell, in our DFT code (108 atoms): 68 s on 16 vCPUs (AMD EPYC).", "r²SCAN single points at the full cutoff, on the fine mesh with a search for lower electronic states, and on the coarse mesh, in our DFT code, 2 runs (107 to 108 atoms): 961 to 1,206 s each on 16 vCPUs (AMD EPYC).", "single points in PBEsol, RPBE, optB86b-vdW, in our DFT code, 2 runs (107 to 108 atoms): 183 to 217 s each on 8 vCPUs (AMD EPYC).", "relaxations of a reference crystal or molecule in each functional, in our DFT code, 8 runs (2 to 4 atoms): 6 to 47 s each on 8 vCPUs (AMD EPYC).", "a search for forms and paths with the learned potential PET-OMat-S 1.0, which only proposes structures (107 atoms): 673 s on 8 vCPUs (AMD EPYC).", "a stretch of the search for the lowest path, which is many r²SCAN relaxations and elastic bands, in our DFT code, 2 runs (107 atoms): 208 to 223 s each on one H100.", "a search for forms and paths with the learned potential PET-MAD-S 1.6, which only proposes structures (107 atoms): 2,720 s on 8 vCPUs (AMD EPYC).", "r²SCAN single points at the full cutoff, on the fine mesh with a search for lower electronic states, and on the coarse mesh, in our DFT code, 6 runs (107 to 108 atoms): 44 to 66 s each on one H100.", "single points in PBEsol, RPBE, optB86b-vdW, in our DFT code, 2 runs (107 to 108 atoms): 12 to 221 s each on one H100.", "a search for single sites' forms with the learned potential PET-OMat-S 1.0, which only proposes structures, 2 runs (107 to 108 atoms): 50 to 382 s each on 4 vCPUs (AMD EPYC).", "r²SCAN relaxations of one site, in our DFT code, 2 runs (107 to 108 atoms): 60 to 228 s each on 8 vCPUs (AMD EPYC, AMD EPYC 9755)."]}